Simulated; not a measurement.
{"formula": "Ba3ScBi3", "space_group": "Cmce", "property": "Bader charges", "method": {"name": "r²SCAN+rVV10, with Bader's analysis of the density", "program": "our DFT code", "known_error": "In our tests on over 100 crystals, our DFT code's and VASP's mean charges of an element differed by 0.01 e in the median, and by about 0.3 e at most, in perchlorates, where our DFT code's match a calculation with all the electrons."}, "notes": ["A Bader charge is not an oxidation state: in a salt it's usually smaller, and in an alloy it also counts how the atoms share the space.", "Our own script averages the atoms' charges, and gives any maximum of the density on a bond between two like atoms of a non-metal or metalloid to those atoms.", "The values leave out spin–orbit coupling.", "The remaining notes are on the crystal's structure and ground state.", "The ground state's band edges weren't searched for again with spin–orbit coupling, so its gap with that may be too wide. The ground state's two gaps alone don't show whether spin–orbit coupling has inverted the bands.", "Without spin–orbit coupling, the gap in r²SCAN+rVV10 of a compound of Pb, Bi or Po can be far wider than the real one, as it is in PbTe and Bi₂Te₃.", "With spin–orbit coupling a gap in r²SCAN+rVV10 is usually too narrow, unless the bands are inverted, so it needn't be nearer the real one than the gap without."], "values": {"mean_charges_e": {"Ba": 1.3, "Sc": 1.44, "Bi": -1.78}, "mean_basin_volumes_Å3": {"Ba": 32.8, "Sc": 13.9, "Bi": 60.9}}, "structure": {"cell": {"a": 21.758, "b": 7.482, "c": 14.494}, "sites": [["Ba", "8f", 0, 0.1761, 0.1554], ["Ba", "16g", 0.177, 0.186, 0.8675], ["Sc", "8d", 0.4152, 0, 0], ["Bi", "8f", 0, 0.2226, 0.3973], ["Bi", "16g", 0.1604, 0.2053, 0.6221]], "relaxed_in": "r²SCAN+rVV10", "starting_structure": "a calculated one from the Alexandria database"}, "ground_state": {"method": "r²SCAN+rVV10", "program": "our DFT code", "energy_above_hull_meV_per_atom": 8, "magnetic_order": "none"}, "notes_on_the_results": {"notes": ["The remaining notes are on the crystal's structure and ground state.", "The crystal lies 8 meV per atom above another structure of this formula, one built by analogy with a form of Ba₃ScSb₃, in space group P2_1/c."]}, "run_times": {"this_property": ["Our DFT code, r²SCAN+rVV10 single point with Bader charges (28 atoms, 45 k-points): 31 s on 16 vCPUs (AMD EPYC)."]}}